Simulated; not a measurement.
{"material": "amorphous SiO₂/largely crystalline HfO₂ with an oxide layer of 50% Ac and 50% P", "family": "dipole layers between amorphous silica and largely crystalline hafnia", "design": {"dopant": "P", "codopant": "Ac", "share": 50}, "added_cations_1e14_per_cm2": {"Ac": 3.63, "P": 3.63}, "method": "Learned potentials made this structure. NEP89 quenched the two films, and PET-MAD relaxed them, and then, with every mass set to 25 u, melted the middle of the stack at 5000 K, held it at 3200 K for 4.5 ps, cooled it to 1400 K in 9 ps and then to 100 K, and relaxed it. r²SCAN at 500 eV (PAW, Γ point, dipole correction) then relaxed it for up to 12 steps, towards 0.12 eV/Å. Atoms tagged 0 stayed where the potentials put them, and those tagged 2 moved as one body. The undoped stacks' and crystalline oxides' values were calculated beforehand in the DFT code, with the same PAW files. A threshold shift is the vacuum step of a blank, which is the same stack with a layer of HfO₂, less this stack's. In trials with P alone, no chain of bonds joined the silica to the hafnia in 3 of 16 cells. The shift of such a cell is that of two separate faces with the oxide between them, and not of a bonded gate stack.", "check_against_measurements": "This method missed its check: for six elements, differences between mean shifts were 0.32 V off, where 0.25 was allowed and predicting no change gives 0.44. That supports a large change's direction, and not its size. The other quantities are unchecked. No measured shift was compared for Ac. No measured shift was compared for P.", "limits": "There is no silicon channel, gate metal or fixed charge, and the layer was put at the interface by hand. The potentials have no explicit long-range electrostatics. PET-MAD's energies favour large dipoles more than r²SCAN's do, so it probably exaggerates differences between layers. The slab's free faces can set its gap. The melt's height is fixed by an assumed volume for each oxide, which the added thickness mostly repeats.", "note": "This is one small glass. Its step scatters from glass to glass by 0.6 to 1.2 V, depending on the layer, so only the mean of many is a prediction. A state's shares are as the DFT code divides it among the atoms, and another division would give other shares.", "zero_of_the_shifts": "The blank only adds HfO₂ to HfO₂, which should shift nothing, yet its vacuum step lies 0.26 ± 0.05 V from that of the stack with no layer, for an unknown cause. So the zero of these shifts is unsure by about that much, and those from the blank were mostly more negative than the measured ones.", "threshold_shift_of_all_cells_V": {"mean": -0.328, "standard_error": 0.091, "cells": 127, "mean_from_the_stack_with_no_layer": -0.067}, "r2SCAN": {"vacuum_step_hafnia_less_silica_eV": -0.978, "slab_gap_eV": 4.486, "highest_filled_state_shares": {"O": 0.95, "Si": 0.0, "Hf": 0.04, "Ac": 0.0, "P": 0.0}, "lowest_empty_state_shares": {"O": 0.41, "Si": 0.0, "Hf": 0.58, "Ac": 0.0, "P": 0.0}, "threshold_shift_V": -0.445, "largest_force_left_eV_per_angstrom": 0.07, "dopants": {"Ac": {"effective_coordination_number": 5.45, "oxygen_bond_angstrom": 2.5, "share_of_its_oxygens_on_Si": 0.32, "share_of_its_oxygens_on_Hf": 0.37}, "P": {"effective_coordination_number": 3.92, "oxygen_bond_angstrom": 1.542, "share_of_its_oxygens_on_Si": 0.25, "share_of_its_oxygens_on_Hf": 0.38}}, "Si_O_Si_bridges": 43, "oxygens_on_one_Si": 10, "O_O_bonds": 0}, "structure_from_the_learned_potentials": {"cell_angstrom": [10.5, 10.5, 30.0], "elements": "O O Si O O O O O O Si Si O Si Si Si O O O Si O O O Si O O O Si Si O O Si O O O Si O Si O O Si O O O O O Si O Si O Si Si O O Si Si Si O O O O O Si O O O O Si Si O O O O Hf Hf O Hf O O Hf O Hf O O Hf Hf O Hf O Hf O O O O O O Hf O O O O O Hf O Hf O O Hf Hf O O Hf O O O O O O O O O Hf O O O O Hf O O Hf Hf Hf O O Hf O Hf Hf O O O O O Hf O O Ac Ac O P Ac O O O P O O O O P O O O O Ac O O O P", "tags": "100001000111110101000100000111101001000111011101100111001001000100101010111212121111222121222211111122111121212122212122121122121111222222221122111111111111111111111111", "positions_angstrom": [[5.116, 4.049, 10.146], [2.27, 1.735, 8.372], [4.449, 5.534, 6.174], [8.019, 7.15, 5.182], [8.524, 3.012, 6.406], [1.125, 4.489, 10.399], [5.318, 6.712, 5.434], [0.569, 9.319, 8.622], [6.514, 10.289, 7.672], [3.041, 0.788, 9.512], [7.873, 10.478, 13.05], [5.967, 8.63, 9.855], [7.589, 2.837, 12.277], [2.972, 1.163, 12.521], [6.81, 8.898, 8.49], [8.226, 4.037, 11.375], [5.598, 1.404, 5.809], [8.34, 9.04, 9.101], [6.651, 0.181, 6.074], [6.735, 7.722, 7.38], [9.37, 0.597, 7.826], [3.202, 5.004, 12.074], [8.494, 4.187, 7.519], [1.124, 5.967, 8.297], [9.398, 8.479, 6.873], [2.342, 7.92, 7.151], [1.857, 1.486, 6.784], [0.109, 4.919, 9.186], [4.502, 1.4, 9.841], [3.067, 8.58, 20.886], [8.5, 5.654, 11.206], [7.057, 4.287, 8.219], [5.482, 7.779, 12.452], [2.818, 5.676, 6.08], [5.484, 4.293, 8.564], [9.111, 6.087, 12.649], [4.62, 2.615, 6.307], [8.17, 0.663, 5.637], [8.886, 5.684, 7.103], [6.54, 8.143, 11.318], [8.841, 9.823, 14.147], [7.181, 3.665, 16.303], [1.88, 10.378, 6.552], [4.795, 0.772, 15.802], [1.813, 1.41, 13.558], [1.665, 5.116, 11.808], [4.791, 5.529, 7.77], [10.095, 5.384, 13.729], [6.445, 0.303, 13.901], [1.972, 9.331, 7.786], [1.638, 6.504, 6.831], [9.491, 5.838, 9.944], [4.025, 0.071, 13.41], [7.618, 4.404, 14.984], [9.27, 1.555, 6.502], [6.573, 7.714, 5.76], [8.442, 1.462, 12.611], [0.367, 1.914, 6.225], [4.869, 4.063, 5.575], [3.94, 2.439, 12.149], [4.868, 2.918, 7.908], [9.285, 6.987, 6.22], [3.149, 9.836, 8.778], [7.037, 5.91, 14.745], [9.59, 3.572, 8.547], [6.321, 9.27, 5.287], [4.94, 2.568, 10.857], [9.541, 9.507, 8.129], [2.445, 0.617, 11.054], [3.066, 2.214, 5.987], [1.308, 6.776, 12.053], [0.346, 6.641, 5.829], [4.814, 4.338, 20.628], [10.054, 7.069, 19.606], [1.242, 8.286, 19.141], [3.094, 0.806, 23.281], [6.601, 0.472, 20.993], [8.344, 9.898, 22.802], [4.892, 9.787, 20.668], [6.593, 7.493, 24.815], [10.216, 1.885, 19.525], [6.567, 8.484, 20.994], [10.052, 8.534, 20.995], [8.319, 4.297, 20.625], [10.094, 6.054, 23.292], [3.09, 4.68, 24.766], [8.347, 3.389, 24.388], [1.36, 0.561, 19.228], [4.845, 8.641, 24.386], [8.301, 8.231, 19.174], [1.345, 7.17, 23.0], [4.843, 1.925, 22.995], [4.844, 7.172, 22.997], [3.092, 9.93, 24.749], [8.339, 5.778, 19.242], [8.27, 9.672, 20.728], [10.116, 5.812, 21.165], [1.367, 3.059, 19.119], [4.433, 0.406, 18.753], [4.454, 3.141, 18.926], [10.092, 7.492, 24.815], [3.094, 6.053, 23.292], [3.075, 3.269, 21.044], [1.352, 4.446, 20.692], [4.878, 8.431, 19.096], [9.64, 1.106, 16.85], [6.593, 6.056, 23.289], [4.235, 9.545, 17.198], [10.098, 2.24, 24.809], [3.193, 0.584, 21.133], [8.344, 8.644, 24.387], [4.802, 5.779, 18.829], [8.349, 4.648, 22.809], [1.348, 1.924, 22.99], [1.34, 9.896, 22.802], [2.5, 9.848, 16.656], [6.596, 9.936, 24.758], [6.437, 5.809, 21.071], [4.85, 9.897, 22.803], [10.099, 4.682, 24.766], [1.299, 9.675, 20.687], [3.094, 2.236, 24.815], [10.035, 0.582, 21.138], [8.617, 2.977, 19.023], [4.84, 4.646, 22.81], [4.844, 3.389, 24.39], [10.141, 3.288, 20.997], [6.595, 4.683, 24.76], [3.006, 1.867, 19.539], [6.657, 7.111, 19.523], [2.921, 7.174, 19.461], [3.166, 5.835, 21.02], [8.343, 7.173, 22.998], [10.096, 0.805, 23.282], [6.594, 2.242, 24.811], [1.344, 8.64, 24.386], [6.594, 0.807, 23.283], [3.097, 7.49, 24.818], [10.094, 9.934, 24.757], [8.346, 1.924, 22.995], [6.176, 7.038, 17.278], [6.539, 3.342, 20.524], [1.347, 3.388, 24.388], [1.344, 4.644, 22.807], [6.388, 2.197, 11.436], [7.722, 8.092, 15.477], [4.71, 5.886, 13.587], [9.268, 4.58, 14.843], [8.854, 10.409, 17.39], [0.768, 0.054, 15.14], [0.71, 4.475, 13.0], [7.288, 6.691, 10.99], [8.866, 0.198, 18.938], [4.809, 6.274, 17.298], [4.615, 5.265, 16.23], [7.089, 3.545, 13.654], [7.365, 10.328, 16.984], [5.2, 9.018, 15.192], [5.081, 10.45, 14.541], [1.092, 8.904, 13.407], [7.497, 9.376, 11.916], [9.532, 9.11, 16.907], [2.768, 7.164, 14.115], [6.526, 2.295, 18.054], [1.288, 5.846, 19.206], [0.323, 6.724, 14.392], [3.64, 7.327, 17.303], [1.44, 7.456, 13.472]]}, "structure_after_r2SCAN": {"cell_angstrom": [10.5, 10.5, 30.0], "elements": "O O Si O O O O O O Si Si O Si Si Si O O O Si O O O Si O O O Si Si O O Si O O O Si O Si O O Si O O O O O Si O Si O Si Si O O Si Si Si O O O O O Si O O O O Si Si O O O O Hf Hf O Hf O O Hf O Hf O O Hf Hf O Hf O Hf O O O O O O Hf O O O O O Hf O Hf O O Hf Hf O O Hf O O O O O O O O O Hf O O O O Hf O O Hf Hf Hf O O Hf O Hf Hf O O O O O Hf O O Ac Ac O P Ac O O O P O O O O P O O O O Ac O O O P", "tags": "100001000111110101000100000111101001000111011101100111001001000100101010111212121111222121222211111122111121212122212122121122121111222222221122111111111111111111111111", "positions_angstrom": [[5.111, 4.06, 10.127], [2.27, 1.735, 8.372], [4.449, 5.534, 6.174], [8.019, 7.15, 5.182], [8.524, 3.012, 6.406], [1.09, 4.368, 10.307], [5.318, 6.712, 5.434], [0.569, 9.319, 8.622], [6.514, 10.289, 7.672], [3.033, 0.793, 9.486], [7.825, 10.604, 12.827], [5.924, 8.616, 9.818], [7.597, 2.906, 12.06], [2.942, 1.258, 12.41], [6.81, 8.898, 8.49], [8.233, 4.101, 11.167], [5.598, 1.404, 5.809], [8.338, 9.034, 9.085], [6.651, 0.181, 6.074], [6.735, 7.722, 7.38], [9.37, 0.597, 7.826], [3.135, 4.878, 11.925], [8.494, 4.187, 7.519], [1.124, 5.967, 8.297], [9.398, 8.479, 6.873], [2.342, 7.92, 7.151], [1.857, 1.486, 6.784], [0.105, 4.903, 9.15], [4.511, 1.359, 9.784], [2.656, 8.869, 20.384], [8.532, 5.716, 11.114], [7.057, 4.287, 8.219], [5.782, 7.863, 12.57], [2.818, 5.676, 6.08], [5.484, 4.293, 8.564], [9.096, 6.073, 12.588], [4.62, 2.615, 6.307], [8.17, 0.663, 5.637], [8.886, 5.684, 7.103], [6.622, 8.218, 11.26], [8.752, 9.891, 13.902], [6.94, 3.585, 15.977], [1.88, 10.378, 6.552], [4.62, 0.949, 15.44], [1.818, 1.581, 13.442], [1.599, 5.012, 11.718], [4.791, 5.529, 7.77], [10.07, 5.291, 13.639], [6.354, 0.378, 13.624], [1.972, 9.331, 7.786], [1.638, 6.504, 6.831], [9.549, 5.905, 9.876], [3.946, 0.067, 13.107], [7.526, 4.381, 14.769], [9.27, 1.555, 6.502], [6.573, 7.714, 5.76], [8.466, 1.578, 12.482], [0.367, 1.914, 6.225], [4.869, 4.063, 5.575], [4.03, 2.446, 12.082], [4.868, 2.918, 7.908], [9.285, 6.987, 6.22], [3.149, 9.836, 8.778], [7.002, 5.903, 14.609], [9.59, 3.572, 8.547], [6.321, 9.27, 5.287], [4.972, 2.541, 10.769], [9.541, 9.507, 8.129], [2.363, 0.726, 10.968], [3.066, 2.214, 5.987], [1.234, 6.66, 11.939], [0.346, 6.641, 5.829], [4.408, 4.592, 20.147], [9.637, 7.374, 19.116], [0.825, 8.561, 18.677], [2.671, 1.114, 22.783], [6.185, 0.77, 20.484], [7.92, 10.206, 22.304], [4.469, 10.055, 20.193], [6.169, 7.801, 24.318], [9.811, 2.178, 19.029], [6.142, 8.771, 20.536], [9.633, 8.827, 20.514], [7.918, 4.58, 20.135], [9.67, 6.362, 22.794], [2.666, 4.987, 24.268], [7.924, 3.697, 23.891], [0.953, 0.833, 18.736], [4.422, 8.948, 23.888], [7.865, 8.512, 18.725], [0.922, 7.478, 22.502], [4.419, 2.232, 22.498], [4.421, 7.48, 22.5], [2.668, 10.238, 24.251], [7.931, 6.062, 18.749], [7.848, 9.95, 20.253], [9.697, 6.11, 20.67], [0.965, 3.342, 18.625], [4.072, 0.639, 18.345], [4.063, 3.385, 18.475], [9.669, 7.8, 24.317], [2.671, 6.361, 22.794], [2.65, 3.544, 20.564], [0.938, 4.727, 20.192], [4.479, 8.656, 18.652], [9.326, 1.303, 16.453], [6.17, 6.364, 22.792], [3.987, 9.712, 16.81], [9.674, 2.547, 24.311], [2.763, 0.873, 20.654], [7.921, 8.951, 23.889], [4.403, 6.005, 18.427], [7.926, 4.956, 22.312], [0.925, 2.231, 22.492], [0.916, 10.203, 22.304], [2.25, 10.005, 16.339], [6.173, 10.243, 24.26], [6.04, 6.086, 20.61], [4.426, 10.204, 22.305], [9.675, 4.99, 24.269], [0.883, 9.963, 20.191], [2.67, 2.544, 24.318], [9.629, 0.88, 20.653], [8.212, 3.261, 18.59], [4.416, 4.954, 22.312], [4.42, 3.697, 23.893], [9.75, 3.576, 20.52], [6.171, 4.99, 24.262], [2.6, 2.148, 19.056], [6.245, 7.375, 19.076], [2.491, 7.435, 18.976], [2.727, 6.12, 20.542], [7.919, 7.48, 22.5], [9.672, 1.112, 22.785], [6.17, 2.55, 24.314], [0.921, 8.947, 23.889], [6.17, 1.115, 22.786], [2.673, 7.798, 24.32], [9.67, 10.241, 24.26], [7.922, 2.231, 22.498], [5.776, 7.247, 16.878], [6.134, 3.618, 20.111], [0.923, 3.696, 23.89], [0.921, 4.952, 22.309], [6.47, 2.172, 11.188], [7.426, 8.187, 15.106], [4.736, 5.768, 13.334], [9.182, 4.448, 14.68], [8.533, 10.6, 16.965], [0.516, 0.185, 14.825], [0.615, 4.344, 12.86], [7.344, 6.77, 10.867], [8.43, 0.489, 18.498], [4.429, 6.453, 16.892], [4.327, 5.392, 15.866], [6.97, 3.649, 13.359], [7.066, 10.472, 16.526], [5.013, 9.155, 14.933], [4.977, 10.556, 14.256], [0.967, 8.776, 13.32], [7.526, 9.555, 11.634], [9.266, 9.3, 16.608], [2.815, 7.126, 13.859], [6.14, 2.327, 17.748], [0.864, 6.119, 18.706], [0.406, 6.538, 14.322], [3.25, 7.475, 16.862], [1.422, 7.356, 13.356]]}, "run_times": ["melt and quench of 2 cells with the learned potential PET-MAD, 64 runs (168 atoms): 2,144 to 7,727 s each on 4 vCPUs (AMD EPYC, Intel Xeon).", "r²SCAN relaxation, 127 runs (168 atoms): 392 to 2,006 s each on 16 vCPUs (AMD EPYC, Intel Xeon).", "HSE06 single point, 4 runs (168 atoms): 931 to 1,715 s each on 16 vCPUs (AMD EPYC, Intel Xeon)."]}